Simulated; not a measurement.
{"formula": "MgZnMnF6", "space_group": "P-31c", "property": "surface energy and band edges", "of": {"face": "(1 0 -1 1)", "terminations": ["F, with F at 0.29 Å and Zn at 0.52 Å beneath it as cut", "F, with F at 0.32 Å and Mg at 0.49 Å beneath it as cut"]}, "method": {"name": "r²SCAN+U (U = 1.7 eV on Mn) on a slab, with HSE06 for the band edges that are marked so", "program": "dft", "known_error": "Magnets with a gap are untested, and on ten faces of other crystals ionisation energies were on average 0.8 eV too low in r²SCAN and 0.4 eV off in HSE06, and up to 1.7 and 1.1 too low. No slab in those tests had a U."}, "notes": ["The slab was started in the crystal's magnetic order, and no other was tried at the face.", "The band edges are the crystal's own, and leave out the face's states in the gap, which either side may hold.", "The moments are sizes, for each element's outermost atoms, however deep those lie. Each is within a sphere whose radius is about 0.4 of its atom's shortest bond, so a change in that bond at the face changes the value by that alone.", "The cut breaks 5.7 Mg–F (1.98 Å), 5.7 Zn–F (2.03 Å) and 3.8 Mn–F (2.15 Å) bonds per nm², for the two new faces together.", "The slab's two sides differ, so its energy and stress are their means, and any pair of numbers is in the order of the terminations.", "With a U, the d or f electrons at a face may have several states, and no other was sought.", "The slab is bare and stoichiometric. A learned potential (PET-OMat) chose its cut and starting positions, from which r²SCAN+U relaxed it, with its middle held. A reconstruction may have been missed.", "The remaining notes are on the crystal's structure and ground state.", "In our tests on five chlorides and bromides, the gap in r²SCAN with a U was up to 1.5 eV too narrow. We have tested no fluoride, whose gap may be several eV too narrow.", "r²SCAN+U can choose the wrong magnetic order, or give one to a crystal that really has none."], "caution": "The crystal's structure or ground state is in some doubt; see the notes after the results.", "values": {"mean_surface_energy_J_per_m2": 0.81, "ionisation_energy_eV": [6.68, 6.5], "electron_affinity_eV": [2.6, 2.42], "ionisation_energy_hse06_eV": [7.41, 7.3], "electron_affinity_hse06_eV": [2.13, 2.01], "filled_surface_states_above_valence_top_eV": 0.16, "empty_surface_states_below_conduction_bottom_eV": 0.34, "mean_tensile_surface_stress_averaged_over_directions_N_per_m": 0.6, "outer_atoms_move_out_from_slab_middle_A": [{"F": 0.04}, {"F": 0.06}], "moment_within_spheres_of_topmost_atoms_μB": [{"Mn": 4.14}, {"Mn": 4.14}], "their_moment_within_spheres_in_the_crystal_μB": [{"Mn": 4.31}, {"Mn": 4.31}]}, "structure": {"cell": {"a": 5.161, "c": 9.139}, "sites": [["Mg", "2c", "1/3", "2/3", 0.25], ["Zn", "2d", "2/3", "1/3", 0.25], ["Mn", "2b", 0, 0, 0], ["F", "12i", 0.0067, 0.3462, 0.1329]], "relaxed_in": "r²SCAN+U (U = 1.7 eV on Mn)", "starting_structure": "a calculated one from the Alexandria database", "slab": {"atoms": 90, "thickness_A": 20.1, "surface_cell": {"a": 5.16, "b": 10.5, "gamma": 75.8}}}, "ground_state": {"method": "r²SCAN+U", "program": "dft", "energy_above_hull_meV_per_atom": 19, "magnetic_order": "antiferromagnetic", "kind_of_order_is_decided_in_this_method": false}, "notes_on_the_results": {"notes": ["Another cut of this face gives 0.71 J/m², as the mean of its two sides.", "The remaining notes are on the crystal's structure and ground state.", "The magnetic order is undecided, since the lowest states are too close to rank with confidence.", "The gap depends on the order: in r²SCAN+U and on the same k-points, another state, with a net moment of 5.0 μB per formula unit, has a gap that is 0.37 eV narrower."]}, "run_times": {"this_property": ["The learned potential PET-OMat, first guess at the structure, which DFT may not use (18 atoms): 8 s on 4 vCPUs (Intel Xeon).", "The learned potential PET-OMat, screening and relaxations of candidate slabs, 4 runs: from 84 s (at most 96 atoms, 1 face) to 5.2 min (at most 96 atoms, 11 faces) on 16 vCPUs, summing to 12 min.", "r²SCAN+U relaxation in a fixed cell, 10 runs (8 k-points, spin-polarised, cell with vacuum): from 30 s (54 atoms, 5 steps) to 2.3 min (90 atoms, 4 steps) on 16 vCPUs, summing to 13 min.", "r²SCAN+U single point, 17 runs (spin-polarised, cell with vacuum): from 11 s (54 atoms, 6 k-points) to 2.0 min (90 atoms, 8 k-points) on 16 vCPUs, summing to 15 min.", "r²SCAN+U single point, 3 runs (18 atoms, spin-polarised): from 24 s (48 k-points) to 33 s (72 k-points) on 4 vCPUs (Intel Xeon), summing to 88 s.", "r²SCAN+U single point with band energies, 5 runs (bands at 22 k-points, spin-polarised, cell with vacuum): from 3.4 min (90 atoms, 8 k-points) to 10 min (90 atoms, 12 k-points) on 16 vCPUs, summing to 27 min.", "r²SCAN+U single point with band energies, 2 runs (18 atoms, bands at 1 k-point, spin-polarised): 13 s (32 k-points) and 13 s (48 k-points) on 4 vCPUs (Intel Xeon).", "HSE06 single point (18 atoms, 32 k-points, spin-polarised): 21 s on 16 vCPUs (AMD EPYC).", "HSE06 single point, 5 runs (spin-polarised, cell with vacuum): from 2.1 min to 5.4 min (both of those: 54 atoms, 6 k-points) on 16 vCPUs, summing to 17 min.", "Together these used 23 vCPU-hours.", "These runs were for 5 cuts of its faces together."]}}